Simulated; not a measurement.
{"material": "amorphous Si₇₆N₂₄ at 2.615 g/cm³", "family": "covalent amorphous films", "design": {"base": "Si", "second": "N", "second_percent": 24, "third": null, "third_percent": 0, "fourth": null, "fourth_percent": 0, "packing": 103}, "nominal_atomic_percent": {"N": 24.0, "Si": 76.0}, "method": "One cell of this glass, which learned potentials quenched from the melt and DFT then relaxed. One cell's values scatter about the glass's. Springs hindered gas molecules from forming while it was hot, and where there is Si they also hinder any O from bonding to C or H. The density is an input. So fast a quench leaves far more dangling bonds than a real film has, and the composition may really crystallise or unmix. VASP then calculated the cells in r²SCAN+rVV10 at one k-point, without spin. A cell counts as relaxed if no force is over 0.15 eV/Å. A learned potential proposes how the ions follow a strain or a field, and directions in which it slides are pinned. That can leave one cell's modulus a fifth too high. The moduli are Voigt's averages, an upper bound. Neighbours are counted within 0.4 Å of the sum of their covalent radii but not across four-membered rings, and their means are over the atoms other than hydrogen. The mean bond length averages each kind of bond's median, and leaves out bonds to hydrogen. The formation energy is from the elements' crystals and molecules, whose runs had their own cutoff and k-meshes, with no correction. The electrons' responses are plain r²SCAN's. The spectrum is of independent electrons on a finer mesh, with the empty bands raised by HSE06's shift. The index is at 633 nm, from ε∞ in a finite field, with that spectrum's dispersion. A defect's absorption can pull a cell's index below √ε∞.", "check_against_measurements": {"summary": "Against measurements on deposited films, at their measured densities, this method's mean error, and its root-mean-square error in a change, were: Young's modulus 15% high and 31% (9 cases, and 4 with no value); index 31% high and 76% (10 cases, and 7 with no value); dielectric constant κ 4% low and 23% (13 cases, and 1 with no value). Over amorphous materials of all sorts, they were 1% high and 2% for 50 bond lengths, and 1% high and 13% for 53 coordination numbers. The index did no better than predicting no change. No formation energy or thermal conductivity was compared.", "properties": {"Young's modulus": {"bar": "missed, with an error in a change of 31%, against a bar of 22% and 143% for predicting no change", "least_change_taken_as_resolved": "37%"}, "dielectric constant κ": {"bar": "missed, with an error in a change of 23%, against a bar of 15% and 40% for predicting no change", "least_change_taken_as_resolved": "27%"}, "mean bond length": {"bar": "missed, with an error in a change of 2.7% among films, against a bar of 2% and 22% for predicting no change", "least_change_taken_as_resolved": "4%"}, "mean coordination number": {"bar": "missed, with an error in a change of 13% (15% among films), against a bar of 10% and 69% for predicting no change", "least_change_taken_as_resolved": "17%"}}, "failed": {"refractive index": "an error in a change of 76%, against a bar of 3.5% and 18% for predicting no change"}}, "atoms_in_the_cell": {"N": 24, "Si": 76}, "density_g_per_cm3": 2.615, "youngs_modulus_gpa": 141.186, "mean_coordination": 3.76, "mean_bond_length_angstrom": 2.115, "formation_energy_ev_per_atom": -0.203, "pressure_gpa": 2.231, "bulk_modulus_gpa": 102.535, "shear_modulus_gpa": 55.563, "hse06_gap_between_levels_at_gamma_ev": 0.36, "failures": ["It gave no response to a field. Its gap in r²SCAN is under 0.25 eV, which is too narrow for a finite field."], "structure_from_the_learned_potential": {"cubic_cell_side_angstrom": 11.62, "positions_angstrom": {"N": [[3.614, 11.221, 9.4], [10.288, 9.692, 4.513], [11.536, 7.24, 4.837], [2.348, 6.713, 2.202], [3.152, 9.307, 1.624], [3.279, 8.541, 4.337], [1.135, 9.725, 5.687], [3.379, 11.195, 3.917], [4.0, 2.302, 9.228], [3.558, 10.523, 6.648], [2.358, 6.84, 6.223], [1.389, 1.486, 9.791], [10.418, 0.902, 8.924], [3.108, 8.571, 8.443], [3.159, 4.04, 2.148], [6.467, 3.268, 8.426], [0.419, 8.14, 7.94], [4.139, 5.896, 4.138], [5.231, 7.354, 6.149], [0.928, 9.055, 2.996], [10.272, 10.208, 7.254], [1.585, 4.957, 4.296], [5.783, 0.666, 7.684], [1.179, 10.831, 8.221]], "Si": [[7.653, 10.753, 0.518], [11.216, 0.13, 2.013], [5.377, 11.394, 4.512], [3.855, 10.777, 2.141], [10.882, 5.77, 10.182], [9.719, 7.879, 2.008], [8.563, 2.992, 4.918], [5.867, 5.566, 3.932], [0.495, 2.674, 10.724], [7.981, 6.168, 8.403], [5.307, 1.954, 1.125], [2.864, 2.034, 6.194], [5.592, 1.838, 3.485], [9.928, 6.738, 4.302], [11.527, 9.42, 1.619], [0.927, 8.672, 11.25], [7.136, 11.164, 7.618], [11.116, 7.96, 9.448], [2.192, 2.579, 2.287], [4.494, 7.153, 11.043], [4.729, 8.003, 8.944], [10.022, 2.495, 9.649], [2.022, 5.134, 8.615], [4.558, 4.12, 1.038], [8.91, 0.282, 2.028], [8.044, 2.789, 10.92], [4.414, 4.897, 10.485], [2.847, 10.284, 8.217], [7.891, 2.138, 2.865], [3.487, 3.45, 7.964], [8.068, 3.838, 1.335], [2.789, 10.002, 5.189], [9.288, 9.506, 5.953], [3.244, 1.417, 4.004], [0.093, 2.285, 1.336], [0.686, 3.473, 4.302], [6.395, 5.45, 1.71], [1.403, 4.837, 10.767], [9.466, 0.104, 7.698], [6.597, 9.445, 9.081], [3.768, 7.154, 5.272], [9.919, 1.305, 5.733], [5.544, 4.09, 7.187], [10.708, 6.097, 0.875], [8.622, 7.272, 6.192], [5.663, 6.405, 7.572], [10.061, 11.347, 4.008], [6.681, 9.542, 4.052], [0.977, 6.044, 5.506], [2.825, 5.365, 3.175], [6.2, 7.64, 0.876], [2.012, 7.364, 7.848], [0.301, 9.739, 7.242], [8.261, 8.473, 0.249], [6.294, 3.549, 5.056], [3.249, 0.978, 0.801], [0.487, 2.233, 6.469], [8.649, 8.127, 9.595], [2.464, 8.322, 2.804], [7.77, 11.137, 5.362], [4.855, 10.566, 10.511], [0.161, 4.547, 7.167], [6.75, 4.388, 9.759], [3.238, 9.032, 11.535], [4.518, 0.374, 6.55], [9.822, 4.559, 8.457], [6.622, 7.456, 5.075], [0.506, 0.795, 8.503], [10.148, 4.433, 4.123], [10.273, 4.072, 1.858], [0.182, 8.903, 4.504], [3.044, 1.106, 10.052], [6.535, 0.92, 11.019], [1.355, 6.561, 0.748], [5.665, 1.824, 8.949], [6.017, 9.825, 1.885]]}}, "structure_relaxed_by_dft": {"cubic_cell_side_angstrom": 11.62, "positions_angstrom": {"N": [[3.579, 11.204, 9.395], [10.32, 9.701, 4.519], [11.52, 7.21, 4.841], [2.334, 6.691, 2.203], [3.102, 9.287, 1.599], [3.276, 8.562, 4.315], [1.141, 9.678, 5.7], [3.108, 11.219, 3.844], [4.016, 2.298, 9.224], [3.556, 10.518, 6.62], [2.349, 6.83, 6.203], [1.396, 1.514, 9.761], [10.41, 0.888, 8.945], [3.109, 8.553, 8.417], [3.217, 4.033, 2.128], [6.504, 3.264, 8.404], [0.405, 8.133, 7.948], [4.149, 5.923, 4.119], [5.213, 7.403, 6.147], [0.903, 9.019, 2.986], [10.25, 10.198, 7.248], [1.596, 4.911, 4.276], [5.771, 0.65, 7.734], [1.174, 10.839, 8.197]], "Si": [[7.573, 10.779, 0.511], [11.148, 0.142, 1.926], [5.748, 11.537, 4.683], [3.75, 10.76, 2.197], [10.835, 5.765, 10.202], [9.67, 7.899, 2.027], [8.537, 2.949, 4.904], [5.885, 5.632, 3.909], [0.5, 2.688, 10.722], [7.934, 6.151, 8.413], [5.402, 1.964, 1.124], [2.876, 2.02, 6.211], [5.531, 1.889, 3.504], [9.893, 6.74, 4.309], [11.498, 9.418, 1.624], [0.868, 8.639, 11.266], [7.091, 11.118, 7.741], [11.079, 7.953, 9.445], [2.314, 2.523, 2.219], [4.453, 7.139, 11.002], [4.724, 7.944, 8.9], [10.062, 2.528, 9.627], [2.039, 5.134, 8.636], [4.613, 4.109, 1.025], [8.839, 0.195, 2.109], [8.141, 2.892, 10.924], [4.428, 4.88, 10.468], [2.843, 10.268, 8.189], [7.881, 2.143, 2.814], [3.518, 3.468, 7.961], [8.136, 3.886, 1.353], [2.768, 10.032, 5.151], [9.311, 9.472, 5.926], [3.176, 1.377, 4.012], [0.196, 2.282, 1.333], [0.661, 3.435, 4.262], [6.417, 5.487, 1.693], [1.358, 4.857, 10.773], [9.442, 0.076, 7.752], [6.506, 9.446, 9.218], [3.756, 7.181, 5.259], [9.901, 1.267, 5.746], [5.567, 4.085, 7.151], [10.675, 6.092, 0.914], [8.61, 7.285, 6.206], [5.689, 6.396, 7.521], [10.169, 11.36, 3.993], [6.738, 9.568, 3.985], [0.978, 6.008, 5.489], [2.843, 5.344, 3.164], [6.152, 7.665, 0.838], [1.997, 7.351, 7.838], [0.293, 9.733, 7.238], [8.228, 8.486, 0.24], [6.292, 3.586, 5.004], [3.408, 0.893, 0.707], [0.503, 2.203, 6.499], [8.614, 8.109, 9.592], [2.446, 8.306, 2.797], [7.861, 11.188, 5.473], [4.737, 10.592, 10.632], [0.178, 4.518, 7.154], [6.776, 4.401, 9.745], [3.172, 8.974, 11.518], [4.511, 0.356, 6.576], [9.834, 4.558, 8.429], [6.614, 7.527, 5.079], [0.506, 0.805, 8.478], [10.131, 4.429, 4.211], [10.348, 4.059, 1.929], [0.193, 8.871, 4.508], [3.043, 1.108, 10.029], [6.689, 1.067, 11.019], [1.319, 6.544, 0.763], [5.696, 1.835, 8.979], [5.916, 9.844, 1.87]]}}, "run_times": ["melt and quenches on learned NEPs in LAMMPS, and an anneal on PET-MAD-S 1.6, 6 runs (100 atoms): 4,169 to 6,693 s each on 4 vCPUs (AMD EPYC).", "r²SCAN+rVV10 relaxation in VASP, 6 runs (100 atoms): 380 to 1,244 s each on 16 vCPUs (AMD EPYC, Intel Xeon).", "r²SCAN response to a field in VASP, 3 runs (100 atoms): 1,113 to 1,970 s each on 16 vCPUs (AMD EPYC, Intel Xeon).", "r²SCAN+rVV10 force constants in VASP, 3 runs (100 atoms): 866 to 1,360 s each on 16 vCPUs (AMD EPYC, Intel Xeon).", "r²SCAN+rVV10 elastic constants in VASP, 6 runs (100 atoms): 656 to 1,695 s each on 16 vCPUs (AMD EPYC, Intel Xeon).", "HSE06 levels in VASP, 4 runs (100 atoms): 95 to 167 s each on 16 vCPUs (AMD EPYC).", "r²SCAN optical spectrum in VASP, 4 runs (100 atoms): 370 to 1,244 s each on 16 vCPUs (AMD EPYC, Intel Xeon).", "r²SCAN response to a field in VASP, with no result: 125 s on 16 vCPUs (AMD EPYC)."]}